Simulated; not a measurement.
{"formula": "MnAl2O4", "space_group": "Fd-3m", "property": "relaxed structure and ground state", "method": {"name": "vdW-DF3-opt2", "program": "VASP 6.6.1", "in_general": "The crystal is relaxed with density functional theory in VASP, a plane-wave PAW code, using vdW-DF3-opt2, a nonlocal van der Waals functional, with spin. DFT starts from a learned potential's guess (PET-MAD or PET-OMat) where that lies near the starting structure, and from the starting structure too where the guess goes far. A few collinear magnetic orders are tried wherever a moment survives, and the relaxation keeps the starting symmetry unless such an order lowers it. All this is at 0 K, for perfectly ordered crystals, without zero-point energy, spin–orbit coupling or a Hubbard U. VASP gives the energies, forces and stresses, and our own optimiser moves the atoms and the cell, with the stress corrected for the finite cutoff.", "caveats": ["This functional's exchange is a GGA's, which makes a magnetic insulator's gap far too narrow, or closes it. In our test rev-vdW-DF2 gave NiCl₂ 1.0 eV, where HSE06 gave 4.2."]}, "notes": ["This functional's exchange is a GGA's, which makes a magnetic insulator's gap far too narrow, or closes it. In our test rev-vdW-DF2 gave NiCl₂ 1.0 eV, where HSE06 gave 4.2."], "values": {"volume_Å3_per_atom": 9.92, "density_g_per_cm3": 4.14, "formation_energy_eV_per_atom": -2.764, "band_gap_eV": 2.39, "least_direct_gap_eV": 2.4, "magnetic_order": "antiferromagnetic", "net_spin_moment_μB_per_formula_unit": 0.0, "largest_atomic_spin_moment_μB": 3.84}, "structure": {"origin_choice": 2, "cell": {"a": 8.219}, "sites": [["Mn", "8a", 0.125, 0.125, 0.125], ["Al", "16d", 0.5, 0.5, 0.5], ["O", "32e", 0.2659, 0.2659, 0.2659]], "relaxed_in": "vdW-DF3-opt2", "starting_structure": "a calculated one from the Materials Project", "before_relaxation": {"space_group": "Fd-3m", "origin_choice": 2, "cell": {"a": 8.187}, "sites": [["Mn", "8a", 0.125, 0.125, 0.125], ["Al", "16d", 0.5, 0.5, 0.5], ["O", "32e", 0.2664, 0.2664, 0.2664]]}}, "notes_on_the_results": {"notes": ["Relaxed MnAl₂O₄: space group Fd-3m, 14 atoms in the primitive cell, 9.92 Å³ per atom, 4.14 g/cm³", "Neighbours: Mn has 4 O at 2.01 Å [MnO₄ tetrahedron]. Al has 6 O at 1.93 Å [AlO₆ octahedron, angles 82 to 98°]. O has 3 Al at 1.93 Å and 1 Mn at 2.01 Å. The shortest Al–Al distance is 2.91 Å, Mn–Al 3.41 Å and Mn–Mn 3.56 Å.", "Formation energy: −2.764 eV per atom, from antiferromagnetic fcc Mn (space group Fm-3m, not its usual form), fcc Al (space group Fm-3m) and O₂ molecules.", "Magnetism: antiferromagnetic, with no net moment. Spins are opposed in all of the Mn–Mn pairs at 3.56 Å. The spins form alternating (100) layers, 2.1 Å apart. The moments within atomic spheres, whose radii are about 0.4 of each atom's shortest bond and so grow with it, are Mn ±3.84, O ±0.06 μB.", "This is the lowest state found from five collinear starts. On the structure relaxed from parallel spins, rougher runs with fewer k-points give the states these energies in meV per Mn, by the share of Mn–Mn pairs that are opposed: this order (all at 3.56 Å), −58; 3/4 at 3.56 Å, −48; half at 3.56 Å, −35; 1/4 at 3.56 Å, −19.8; parallel, 0. With the full k-points, and relaxed only where that promised a gain, this state lies 58 meV per Mn below parallel spins. This order promised next to none, so its structure is the one to which the parallel start relaxed.", "Band gap (vdW-DF3-opt2): 2.39 eV, indirect, from a point near k = (0.29, 0.29, 0) to Γ. The least direct gap is 2.40 eV, at Γ. Here k is in the reciprocal axes of the conventional cell."]}, "run_times": {"this_calculation": ["VASP, vdW-DF3-opt2 single point, 6 runs (14 atoms, spin-polarised): from 32 s to 91 s (both of those: 3×3×3 k-mesh, light settings) on 16 vCPUs (AMD EPYC), summing to 5.9 min.", "VASP, vdW-DF3-opt2 single point, 3 runs (28 atoms, 32 k-points, spin-polarised, light settings): 93 s to 2.0 min each on 32 vCPUs, summing to 5.6 min.", "The learned potential PET-OMat, finite-difference Hessian to precondition DFT's relaxation (14 atoms): 10 s on 4 vCPUs (AMD EPYC).", "VASP, vdW-DF3-opt2 relaxation (14 atoms, 4×4×4 k-mesh, spin-polarised, 3 steps): 2.5 min on 16 vCPUs (AMD EPYC).", "VASP, vdW-DF3-opt2 single point with band energies (14 atoms, 5×5×5 k-mesh, bands at 42 k-points, spin-polarised): 2.2 min on 16 vCPUs (AMD EPYC).", "Together these used 5.8 vCPU-hours."]}}